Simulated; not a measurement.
{"formula": "NaCu2TaSe4", "space_group": "P-42m", "property": "relaxed structure and formation energy", "method": {"name": "r²SCAN+rVV10", "program": "dft"}, "notes": ["A learned potential took the relaxation's first steps, and DFT finished it. No distortion of lower symmetry was looked for, except any that an order of spins or orbitals brings, so the crystal may be unstable against one.", "The values with spin–orbit coupling rest on a further run, with no atom moved. All the others leave it out.", "The hull is built from a list of measured and predicted phases of these elements, in the same method. Most of those were relaxed by a learned potential and then loosely by DFT, which in a few left the potential's cell as it was.", "In our tests the cohesive energies of 22 transition metals missed by 0.4 eV per atom on average, and a compound carries its elements' errors in proportion.", "The formation energy is relative to bcc Na, fcc Cu, bcc Ta and trigonal Se.", "Our list of phases has no other structure of this formula, so none was compared.", "r²SCAN+rVV10 puts Cu's and Ag's filled d levels too high, so such a compound's gap is typically 0.6 to 1.1 eV too narrow, and can close."], "structure": {"cell": {"a": 5.631, "c": 6.999}, "sites": [["Na", "1a", 0, 0, 0], ["Cu", "2f", 0.5, 0, 0.5], ["Ta", "1c", 0, 0, 0.5], ["Se", "4n", 0.2507, 0.2507, 0.3011]], "relaxed_in": "r²SCAN+rVV10", "before_relaxation": {"source": "a calculated one from the Open Quantum Materials Database", "space_group": "P-42m", "cell": {"a": 5.707, "c": 6.983}, "sites": [["Na", "1a", 0, 0, 0], ["Cu", "2f", 0.5, 0, 0.5], ["Ta", "1c", 0, 0, 0.5], ["Se", "4n", 0.2493, 0.2493, 0.2991]]}}, "values": {"formation_energy_eV_per_atom": -0.724, "energy_above_hull_meV_per_atom": 42, "cohesive_energy_eV_per_atom": 4.29, "band_gap_eV": 1.74, "gap_is_direct": false, "least_direct_gap_eV": 2.14, "density_g_per_cm3": 4.84, "volume_Å3_per_atom": 27.75, "magnetic_order": "none", "formation_energy_with_spin_orbit_eV_per_atom": -0.723, "band_gap_with_spin_orbit_eV": 1.72, "least_direct_gap_with_spin_orbit_eV": 2.12, "dimensions_of_bonding": 3, "is_polar": false, "nearest_neighbours_Å": {"Cu–Se": 2.43, "Ta–Se": 2.43, "Na–Se": 2.9}, "neighbours": {"Na": "4 Se at 2.90 Å [NaSe₄, with angles of 87 and 122°]", "Cu": "4 Se at 2.43 Å and 2 Ta at 2.82 Å [CuSe₄ tetrahedron]", "Ta": "4 Se at 2.43 Å and 4 Cu at 2.82 Å [TaSe₄ tetrahedron]", "Se": "2 Cu at 2.43 Å, 1 Ta at 2.43 Å and 1 Na at 2.90 Å"}, "shortest_distances_of_other_pairs_Å": {"Na–Ta": 3.5, "Cu–Cu": 3.98}, "lowest_mixture_of_other_formulas": [{"formula": "Cu3TaSe4", "space_group": "P-43m", "share_of_atoms": 0.667, "formation_energy_eV_per_atom": -0.567, "structure_is_from": "the Materials Project"}, {"formula": "Na3TaSe4", "space_group": "Fdd2", "share_of_atoms": 0.333, "formation_energy_eV_per_atom": -1.162, "structure_is_by_analogy": true}], "energy_above_that_mixture_meV_per_atom": 42}, "notes_on_the_results": {"notes": ["Through its 4 Se, Na shares edges with 2 Ta, and corners with 8 Cu. Through its 4 Se, Cu shares edges with 2 Ta, and corners with 4 Na and 4 Cu (Cu–Se–Cu 110°). Through its 4 Se, Ta shares edges with 2 Na and 4 Cu.", "The relaxed crystal is itself among the listed phases, one from OQMD.", "No moments survive from a start with parallel spins.", "The band gap is indirect, from M to X. The least direct gap lies at X."], "on_the_method": {"known_error": "On compounds with a large volume per atom in our tests, it missed measured formation enthalpies by 0.06 eV per atom and volumes by 1.7% on average. Its competing phases and elements may have used any of our builds. Put on one zero, their energies agreed within 0.13 meV per atom in nine of ten, but about one magnetic run in fifty ended in another state."}}, "run_times": {"relaxation_and_ground_state": ["The learned potential PET-MAD, first guess at the structure, which DFT may not use (8 atoms): 12 s on 4 vCPUs (Intel Xeon).", "r²SCAN+rVV10 single point, 3 runs (8 atoms): from 8 s (36 k-points, spin-polarised) to 10 s (36 k-points) on 4 vCPUs, summing to 28 s.", "r²SCAN+rVV10 relaxation (8 atoms, 36 k-points, 6 steps): 19 s on 4 vCPUs (Intel Xeon 6975P-C).", "r²SCAN+rVV10 single point with band energies, 2 runs (8 atoms, 48 k-points): 15 s (bands at 7 k-points) and 25 s (bands at 39 k-points) on 4 vCPUs (Intel Xeon).", "r²SCAN+rVV10+SOC single point with band energies (8 atoms, 36 k-points, bands at 10 k-points): 43 s on 4 vCPUs (Intel Xeon Platinum 8124M).", "Together these used 9.5 vCPU-minutes."]}}